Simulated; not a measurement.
{"formula": "ScMg2Ag2", "space_group": "Cmmm", "property": "electric field gradients and quadrupole couplings", "method": {"name": "r²SCAN", "program": "dft", "known_error": "In our tests on 74 crystals, 83 quadrupole couplings of various elements lay typically 10% from the measured ones, and within 25% four times in five, though small ones can be far off."}, "notes": ["The gradients are for atoms at rest. Vzz is the tensor's principal value of largest size. A coupling is the size of eQVzz/h, for the isotope's tabulated quadrupole moment Q (Stone, IAEA, INDC(NDS)-0833, 2021)."], "caution": "Some of these results are doubtful; see the notes after them.", "structure": {"cell": {"a": 3.356, "b": 18.799, "c": 3.29}, "sites": [["Sc", "2a", 0, 0, 0], ["Mg", "4i", 0, 0.1793, 0], ["Ag", "4j", 0, 0.4074, 0.5]], "relaxed_in": "r²SCAN", "starting_structure": "a calculated one from the Alexandria database"}, "values": {"sites": {"Sc": {"Vzz_1e21_V_per_m2": -0.35, "asymmetry": 0.63, "Vzz_axis": "along a", "isotope": "45Sc", "quadrupole_coupling_size_MHz": 1.88, "highest_NQR_line_MHz": 0.385}, "Mg": {"Vzz_1e21_V_per_m2": 0.41, "asymmetry": 0.63, "isotope": "25Mg", "quadrupole_coupling_size_MHz": 1.97, "highest_NQR_line_MHz": 0.555}, "Ag": {"Vzz_1e21_V_per_m2": -1.58, "asymmetry": 0.58}}}, "ground_state": {"method": "r²SCAN", "program": "dft", "energy_above_hull_meV_per_atom": 81, "magnetic_order": "none"}, "notes_on_the_results": {"notes": ["At Sc, a coarser mesh of k-points changes the gradient by 8%.", "At Mg and Ag, a coarser mesh of k-points may change the gradient by up to a quarter, or by 0.04 × 10²¹ V/m² where it is small."]}, "run_times": {"this_property": ["r²SCAN single point with electric field gradients (5 atoms, 3,750 k-points): 15 s on 16 vCPUs (Intel Xeon).", "r²SCAN single point with electric field gradients (5 atoms, 1,760 k-points): 13 s on 4 vCPUs (AMD EPYC).", "Together these used 4.9 vCPU-minutes."]}}